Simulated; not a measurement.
{"formula": "Ba4SrO5", "space_group": "I4/m", "property": "electric field gradients and quadrupole couplings", "method": {"name": "r²SCAN", "program": "dft", "known_error": "In our tests on 74 crystals, 83 quadrupole couplings of various elements lay typically 10% from the measured ones, and within 25% four times in five, though small ones can be far off."}, "notes": ["The gradients are for atoms at rest. Vzz is the tensor's principal value of largest size. A coupling is the size of eQVzz/h, for the isotope's tabulated quadrupole moment Q (Stone, IAEA, INDC(NDS)-0833, 2021). A site's number counts its element's sites in the structure's order.", "The remaining notes are on the crystal's structure and ground state.", "The gap in r²SCAN is typically 20 to 30% too narrow, by our tests."], "structure": {"cell": {"a": 8.648, "c": 5.472}, "sites": [["Ba", "8h", 0.2024, 0.3985, 0], ["Sr", "2a", 0, 0, 0], ["O", "2b", 0, 0, 0.5], ["O", "8h", 0.0953, 0.7137, 0]], "relaxed_in": "r²SCAN", "starting_structure": "a calculated one from the Alexandria database"}, "values": {"sites": {"Ba": {"Vzz_1e21_V_per_m2": 5.01, "asymmetry": 0.34, "isotope": "137Ba", "quadrupole_coupling_size_MHz": 28.6, "highest_NQR_line_MHz": 14.6}, "Sr": {"Vzz_1e21_V_per_m2": 4.51, "asymmetry": 0.0, "isotope": "87Sr", "quadrupole_coupling_size_MHz": 33.3, "highest_NQR_line_MHz": 5.55}, "O1": {"Vzz_1e21_V_per_m2": 2.5, "asymmetry": 0.0, "Vzz_axis": "along c (towards a neighbouring Sr)", "isotope": "17O", "quadrupole_coupling_size_MHz": 1.54, "highest_NQR_line_MHz": 0.463}, "O2": {"Vzz_1e21_V_per_m2": 1.13, "asymmetry": 0.06, "Vzz_axis": "at right angles to c (along its bonds to Ba and Sr)", "isotope": "17O", "quadrupole_coupling_size_MHz": 0.697, "highest_NQR_line_MHz": 0.209}}}, "ground_state": {"method": "r²SCAN", "program": "dft", "energy_above_hull_meV_per_atom": 15, "magnetic_order": "none"}, "notes_on_the_results": {"notes": ["By Löwdin's projections, O1's p orbital along the axis of Vzz holds 1.65 electrons, and the two across it 1.68 each on average; O2's p orbital along the axis of Vzz holds 1.66 electrons, and the two across it 1.67 each on average. These counts move charge from anions to cations, so they compare only between sites with like neighbours, and to about 0.03 electron. In our tests an imbalance of under 0.2 electron followed the gradient poorly."]}, "run_times": {"this_property": ["r²SCAN single point with electric field gradients (10 atoms, 180 k-points): 10 s on 4 vCPUs (AMD EPYC).", "r²SCAN single point (10 atoms, 180 k-points): 11 s on 4 vCPUs (AMD EPYC).", "Together these used 84 vCPU-seconds."]}}